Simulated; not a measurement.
{"formula": "LiBaBS3", "space_group": "P2_1/c", "property": "spin–orbit splittings at the band edges", "method": {"name": "r²SCAN with spin–orbit coupling", "program": "dft", "known_error": "In our tests on 11 semiconductors with no atom heavier than tellurium, r²SCAN's split-off energies were typically 5% under the measured ones (in Carrier and Wei, arXiv:cond-mat/0403409), while its gaps are usually too narrow, and its spin splittings have had only one test against measurement (Sakano et al., arXiv:1205.3005)."}, "notes": ["The bands, and so the gap, were made self-consistent with spin–orbit coupling, with no atom moved.", "The crystal has an inversion, which with time reversal keeps every level twofold, so no band's spins are split.", "Coordinates of k are in the reciprocal axes of the conventional cell.", "The remaining notes are on the crystal's structure and ground state.", "The gap in r²SCAN is typically 20 to 30% too narrow, by our tests."], "values": {"r²SCAN_gap_without_the_coupling_eV": 2.48, "r²SCAN_gap_with_the_coupling_eV": 2.48, "valence_top_at": "zone-boundary point k = (0.5, 0, 0)", "conduction_bottom_at": "zone-boundary point k = (0.5, 0, 0)", "valence_spin_splitting_meV": 0, "valence_spin_splitting_coefficient_α_eV_Å": 0, "conduction_spin_splitting_meV": 0, "conduction_spin_splitting_coefficient_α_eV_Å": 0}, "structure": {"cell": {"a": 7.616, "b": 8.716, "c": 8.715, "beta": 116.16}, "sites": [["Li", "4e", 0.1146, 0.075, 0.2072], ["Ba", "4e", 0.3139, 0.6315, 0.1894], ["B", "4e", 0.2283, 0.1586, 0.9203], ["S", "4e", 0.0138, 0.1556, 0.7112], ["S", "4e", 0.2857, 0.5158, 0.5475], ["S", "4e", 0.3825, 0.1721, 0.4896]], "relaxed_in": "r²SCAN", "starting_structure": "a measured one from the Crystallography Open Database"}, "ground_state": {"method": "r²SCAN", "program": "dft", "energy_above_hull_meV_per_atom": 0, "magnetic_order": "none"}, "notes_on_the_results": {"notes": ["Without the coupling, neither edge is a threefold level that lies clear of the other bands, so no split-off energy is given."]}, "run_times": {"this_property": ["r²SCAN+SOC single point with band energies (24 atoms, 20 k-points, with a search for the band edges over many further k-points): 25 s on 16 vCPUs (AMD EPYC)."]}}